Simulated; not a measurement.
{"material": "amorphous SiO₂/largely crystalline HfO₂ with an oxide layer of 75% Zr and 25% Ca", "family": "dipole layers between amorphous silica and largely crystalline hafnia", "design": {"dopant": "Zr", "codopant": "Ca", "share": 25}, "added_cations_1e14_per_cm2": {"Ca": 1.81, "Zr": 5.44}, "method": "Learned potentials made this structure. NEP89 quenched the two films, and PET-MAD relaxed them, and then, with every mass set to 25 u, melted the middle of the stack at 5000 K, held it at 3200 K for 4.5 ps, cooled it to 1400 K in 9 ps and then to 100 K, and relaxed it. r²SCAN at 500 eV (PAW, Γ point, dipole correction) then relaxed it for up to 12 steps, towards 0.12 eV/Å. Atoms tagged 0 stayed where the potentials put them, and those tagged 2 moved as one body. The undoped stacks' and crystalline oxides' values were calculated beforehand in the DFT code, with the same PAW files. A threshold shift is the vacuum step of a blank, which is the same stack with a layer of HfO₂, less this stack's.", "check_against_measurements": "This method missed its check: for six elements, differences between mean shifts were 0.32 V off, where 0.25 was allowed and predicting no change gives 0.44. That supports a large change's direction, and not its size. The other quantities are unchecked. No measured shift was compared for Ca. No measured shift was compared for Zr.", "limits": "There is no silicon channel, gate metal or fixed charge, and the layer was put at the interface by hand. The potentials have no explicit long-range electrostatics. PET-MAD's energies favour large dipoles more than r²SCAN's do, so it probably exaggerates differences between layers. The slab's free faces can set its gap. The melt's height is fixed by an assumed volume for each oxide, which the added thickness mostly repeats.", "note": "This is one small glass. Its step scatters from glass to glass by 0.6 to 1.2 V, depending on the layer, so only the mean of many is a prediction. A state's shares are as the DFT code divides it among the atoms, and another division would give other shares.", "zero_of_the_shifts": "The blank only adds HfO₂ to HfO₂, which should shift nothing, yet its vacuum step lies 0.26 ± 0.05 V from that of the stack with no layer, for an unknown cause. So the zero of these shifts is unsure by about that much, and those from the blank were mostly more negative than the measured ones.", "threshold_shift_of_all_cells_V": {"mean": -0.308, "standard_error": 0.065, "cells": 126, "mean_from_the_stack_with_no_layer": -0.053}, "r2SCAN": {"vacuum_step_hafnia_less_silica_eV": -1.261, "slab_gap_eV": 3.799, "highest_filled_state_shares": {"O": 0.94, "Si": 0.04, "Hf": 0.0, "Zr": 0.0, "Ca": 0.01}, "lowest_empty_state_shares": {"O": 0.39, "Si": 0.0, "Hf": 0.59, "Zr": 0.02, "Ca": 0.0}, "threshold_shift_V": 0.31, "largest_force_left_eV_per_angstrom": 0.046, "dopants": {"Ca": {"effective_coordination_number": 3.87, "oxygen_bond_angstrom": 2.284, "share_of_its_oxygens_on_Si": 0.56, "share_of_its_oxygens_on_Hf": 0.33}, "Zr": {"effective_coordination_number": 5.14, "oxygen_bond_angstrom": 2.079, "share_of_its_oxygens_on_Si": 0.23, "share_of_its_oxygens_on_Hf": 0.65}}, "Si_O_Si_bridges": 40, "oxygens_on_one_Si": 15, "O_O_bonds": 0}, "structure_from_the_learned_potentials": {"cell_angstrom": [10.5, 10.5, 29.0], "elements": "O O O O Si O O Si O O O Si O O Si O O Si O O O O O O O O O O Si O Si O Si O O Si O Si O O O O Si O Si O O Si O O Si Si Si O O Si O O O O O Si Si O Si Si O Si Si Si O O O O O O O O O O Hf Hf Hf Hf Hf O Hf O O Hf Hf O O O O O O O O Hf O O O Hf Hf O Hf O O Hf Hf O Hf O O Hf O O O O O O Hf O O Hf Hf Hf O O Hf Hf Hf O Hf O O O O O O O O O O O Zr O O Zr O O O O O Ca Zr Ca O Zr Zr O O Zr O O", "tags": "0100001010110000100011001011011001110111011010101010100011111110001101102121212122212111221212222211221212211112222121111221121121112222111112211111111111111111111111", "positions_angstrom": [[1.927, 1.31, 7.622], [7.921, 7.565, 13.35], [3.949, 4.829, 5.851], [0.362, 1.265, 5.501], [1.901, 1.433, 5.989], [4.692, 8.739, 5.367], [0.097, 7.175, 14.253], [2.369, 4.428, 5.981], [9.935, 1.541, 12.04], [0.579, 6.617, 7.425], [10.095, 6.15, 11.885], [3.933, 6.42, 13.196], [9.398, 4.539, 7.202], [5.057, 4.369, 8.052], [8.849, 8.543, 6.046], [2.846, 0.21, 5.475], [0.829, 9.674, 12.011], [0.757, 1.27, 8.738], [10.086, 7.746, 5.325], [2.122, 8.178, 5.846], [8.897, 9.976, 13.085], [8.984, 5.204, 14.241], [7.41, 8.107, 5.414], [7.438, 3.297, 8.427], [3.789, 3.828, 15.159], [5.612, 6.641, 6.66], [4.617, 7.988, 9.534], [2.088, 8.035, 10.282], [5.364, 5.053, 6.621], [9.069, 3.881, 10.994], [5.277, 4.222, 14.605], [6.166, 9.104, 7.485], [8.04, 3.655, 6.95], [0.67, 0.34, 14.205], [0.197, 5.141, 9.518], [8.706, 8.017, 9.25], [9.86, 1.13, 7.934], [10.307, 0.178, 12.854], [5.813, 2.729, 14.223], [0.58, 2.464, 9.8], [2.357, 2.89, 5.427], [7.582, 8.988, 9.841], [8.967, 6.807, 14.315], [6.804, 4.389, 6.14], [10.418, 2.868, 11.228], [1.598, 4.3, 7.436], [8.81, 7.46, 15.846], [5.981, 8.136, 6.177], [7.373, 1.084, 10.86], [1.528, 5.65, 5.226], [6.743, 10.165, 10.642], [9.491, 1.085, 6.347], [6.096, 3.794, 9.14], [8.904, 10.156, 5.895], [3.611, 9.394, 7.673], [0.962, 7.053, 5.907], [5.102, 5.304, 13.421], [10.075, 8.422, 9.972], [8.454, 6.426, 9.722], [1.132, 10.444, 9.564], [5.858, 3.779, 10.64], [7.524, 9.16, 13.361], [3.63, 8.067, 10.832], [8.875, 8.168, 7.621], [4.966, 9.235, 8.564], [0.256, 5.11, 7.94], [4.064, 6.748, 11.624], [9.511, 5.478, 10.584], [3.306, 9.262, 6.073], [0.921, 9.124, 10.448], [5.424, 10.37, 9.636], [8.444, 2.309, 6.127], [2.525, 6.533, 23.712], [1.143, 3.874, 18.222], [2.52, 1.284, 23.715], [6.208, 4.91, 15.712], [6.022, 8.974, 23.77], [9.898, 7.794, 19.748], [4.27, 1.324, 21.76], [3.261, 1.174, 13.645], [9.523, 5.162, 22.24], [4.273, 2.577, 23.345], [0.774, 7.826, 23.342], [7.803, 0.921, 19.53], [7.771, 7.826, 23.342], [9.324, 2.431, 19.615], [0.725, 9.412, 19.356], [9.442, 10.244, 20.18], [7.772, 1.326, 21.76], [0.773, 2.576, 23.343], [0.648, 6.169, 19.434], [2.523, 8.974, 23.774], [6.712, 2.449, 19.067], [0.774, 4.048, 21.954], [0.769, 1.325, 21.758], [2.523, 3.725, 23.772], [9.521, 6.53, 23.712], [7.77, 6.576, 21.758], [1.982, 9.017, 15.513], [0.654, 5.204, 13.387], [6.021, 6.533, 23.712], [9.523, 3.722, 23.766], [5.992, 8.128, 20.346], [2.525, 10.412, 22.246], [0.934, 2.487, 19.593], [6.022, 1.284, 23.715], [6.022, 5.162, 22.241], [0.966, 0.887, 18.526], [4.244, 10.061, 15.296], [7.868, 8.196, 19.821], [4.083, 8.025, 19.831], [7.772, 9.299, 21.954], [6.023, 10.413, 22.245], [9.523, 8.97, 23.766], [6.023, 3.724, 23.769], [4.234, 0.741, 19.142], [4.27, 6.574, 21.755], [0.84, 4.455, 15.286], [6.035, 4.845, 20.091], [2.533, 6.569, 16.435], [5.952, 0.22, 20.134], [4.272, 4.047, 21.955], [4.272, 7.824, 23.342], [4.674, 1.298, 17.356], [2.258, 2.092, 16.243], [7.773, 2.577, 23.343], [7.368, 8.593, 16.634], [4.096, 4.317, 19.565], [4.273, 9.297, 21.956], [2.408, 5.162, 20.175], [2.335, 4.276, 16.53], [0.68, 7.542, 16.196], [9.524, 10.412, 22.243], [0.776, 9.298, 21.956], [2.523, 5.162, 22.242], [7.772, 4.049, 21.953], [0.261, 9.219, 17.372], [3.124, 2.485, 19.626], [4.262, 4.281, 17.64], [1.967, 7.77, 19.434], [9.684, 1.767, 16.356], [9.523, 1.28, 23.715], [0.772, 6.573, 21.758], [7.702, 9.74, 18.3], [0.134, 6.212, 17.555], [7.784, 4.656, 17.773], [7.9, 3.996, 19.57], [4.015, 7.757, 14.132], [4.132, 9.233, 18.188], [4.175, 1.643, 15.388], [7.102, 9.528, 14.886], [4.456, 6.44, 18.775], [6.487, 9.483, 12.155], [9.578, 5.084, 20.174], [2.473, 5.804, 13.42], [9.301, 4.006, 16.207], [3.817, 8.278, 16.223], [7.114, 2.726, 12.174], [7.426, 7.15, 18.237], [2.868, 9.814, 13.635], [6.015, 5.708, 17.504], [0.907, 3.65, 12.191], [3.624, 9.335, 11.833], [0.706, 0.73, 16.309], [5.72, 7.5, 16.411], [2.636, 10.18, 20.137]]}, "structure_after_r2SCAN": {"cell_angstrom": [10.5, 10.5, 29.0], "elements": "O O O O Si O O Si O O O Si O O Si O O Si O O O O O O O O O O Si O Si O Si O O Si O Si O O O O Si O Si O O Si O O Si Si Si O O Si O O O O O Si Si O Si Si O Si Si Si O O O O O O O O O O Hf Hf Hf Hf Hf O Hf O O Hf Hf O O O O O O O O Hf O O O Hf Hf O Hf O O Hf Hf O Hf O O Hf O O O O O O Hf O O Hf Hf Hf O O Hf Hf Hf O Hf O O O O O O O O O O O Zr O O Zr O O O O O Ca Zr Ca O Zr Zr O O Zr O O", "tags": "0100001010110000100011001011011001110111011010101010100011111110001101102121212122212111221212222211221212211112222121111221121121112222111112211111111111111111111111", "positions_angstrom": [[1.927, 1.31, 7.622], [7.899, 7.587, 13.253], [3.949, 4.829, 5.851], [0.362, 1.265, 5.501], [1.901, 1.433, 5.989], [4.692, 8.739, 5.367], [0.074, 7.169, 14.177], [2.369, 4.428, 5.981], [9.946, 1.507, 11.978], [0.579, 6.617, 7.425], [10.021, 6.129, 11.866], [3.901, 6.385, 13.141], [9.398, 4.539, 7.202], [5.057, 4.369, 8.052], [8.849, 8.543, 6.046], [2.846, 0.21, 5.475], [0.802, 9.626, 11.994], [0.757, 1.27, 8.738], [10.086, 7.746, 5.325], [2.122, 8.178, 5.846], [8.873, 9.995, 13.081], [8.944, 5.212, 14.198], [7.41, 8.107, 5.414], [7.438, 3.297, 8.427], [3.766, 3.783, 15.074], [5.612, 6.641, 6.66], [4.625, 7.984, 9.524], [2.073, 8.019, 10.238], [5.364, 5.053, 6.621], [9.046, 3.851, 10.94], [5.258, 4.18, 14.543], [6.166, 9.104, 7.485], [8.04, 3.655, 6.95], [0.661, 0.328, 14.164], [0.189, 5.149, 9.517], [8.686, 7.996, 9.239], [9.86, 1.13, 7.934], [10.296, 0.158, 12.819], [5.792, 2.691, 14.147], [0.595, 2.484, 9.77], [2.357, 2.89, 5.427], [7.558, 8.966, 9.825], [8.939, 6.817, 14.217], [6.804, 4.389, 6.14], [10.398, 2.852, 11.186], [1.598, 4.3, 7.436], [8.77, 7.492, 15.738], [5.981, 8.136, 6.177], [7.423, 1.084, 10.771], [1.528, 5.65, 5.226], [6.749, 10.181, 10.59], [9.491, 1.085, 6.347], [6.081, 3.766, 9.133], [8.904, 10.156, 5.895], [3.611, 9.394, 7.673], [0.962, 7.053, 5.907], [5.092, 5.3, 13.395], [10.054, 8.393, 9.966], [8.42, 6.403, 9.685], [1.109, 10.437, 9.563], [5.822, 3.718, 10.628], [7.493, 9.178, 13.302], [3.611, 8.048, 10.798], [8.875, 8.168, 7.621], [4.966, 9.235, 8.564], [0.256, 5.11, 7.94], [4.035, 6.716, 11.574], [9.474, 5.457, 10.552], [3.306, 9.262, 6.073], [0.902, 9.102, 10.422], [5.415, 10.388, 9.613], [8.444, 2.309, 6.127], [2.472, 6.425, 23.62], [1.091, 3.826, 18.123], [2.468, 1.176, 23.623], [6.183, 4.824, 15.681], [5.97, 8.865, 23.679], [9.845, 7.689, 19.678], [4.217, 1.216, 21.669], [3.248, 1.136, 13.574], [9.471, 5.054, 22.149], [4.221, 2.469, 23.253], [0.722, 7.718, 23.25], [7.75, 0.862, 19.427], [7.719, 7.718, 23.25], [9.283, 2.341, 19.554], [0.676, 9.334, 19.289], [9.353, 10.118, 20.082], [7.72, 1.218, 21.668], [0.721, 2.468, 23.251], [0.595, 6.085, 19.316], [2.471, 8.866, 23.682], [6.681, 2.386, 18.949], [0.722, 3.939, 21.862], [0.716, 1.217, 21.667], [2.471, 3.617, 23.68], [9.469, 6.422, 23.621], [7.718, 6.468, 21.666], [1.926, 8.985, 15.479], [0.624, 5.182, 13.344], [5.969, 6.425, 23.62], [9.471, 3.614, 23.674], [5.961, 8.028, 20.265], [2.473, 10.304, 22.154], [0.887, 2.458, 19.52], [5.97, 1.176, 23.623], [5.97, 5.054, 22.15], [0.947, 0.831, 18.483], [4.185, 10.017, 15.246], [7.84, 8.182, 19.708], [4.052, 7.959, 19.755], [7.72, 9.191, 21.863], [5.97, 10.305, 22.153], [9.471, 8.862, 23.674], [5.971, 3.616, 23.677], [4.186, 0.663, 19.052], [4.218, 6.466, 21.664], [0.804, 4.391, 15.202], [5.978, 4.758, 20.001], [2.467, 6.523, 16.36], [5.91, 0.136, 20.042], [4.22, 3.939, 21.863], [4.22, 7.716, 23.251], [4.639, 1.247, 17.29], [2.243, 2.047, 16.168], [7.721, 2.469, 23.251], [7.289, 8.56, 16.539], [4.038, 4.246, 19.472], [4.22, 9.189, 21.864], [2.338, 5.06, 20.084], [2.307, 4.214, 16.437], [0.612, 7.52, 16.134], [9.472, 10.304, 22.151], [0.724, 9.19, 21.864], [2.471, 5.054, 22.15], [7.72, 3.941, 21.862], [0.185, 9.18, 17.318], [3.076, 2.408, 19.544], [4.2, 4.226, 17.555], [1.907, 7.683, 19.299], [9.684, 1.774, 16.318], [9.471, 1.172, 23.623], [0.72, 6.465, 21.666], [7.643, 9.715, 18.172], [0.034, 6.148, 17.44], [7.75, 4.64, 17.748], [7.853, 3.916, 19.514], [3.945, 7.722, 14.075], [4.105, 9.164, 18.113], [4.162, 1.596, 15.306], [7.022, 9.524, 14.814], [4.401, 6.37, 18.706], [6.466, 9.537, 12.106], [9.568, 4.96, 20.085], [2.454, 5.742, 13.352], [9.294, 4.044, 16.198], [3.757, 8.218, 16.162], [7.104, 2.688, 12.131], [7.397, 7.133, 18.128], [2.822, 9.782, 13.592], [5.983, 5.664, 17.452], [0.87, 3.636, 12.157], [3.597, 9.313, 11.797], [0.683, 0.703, 16.278], [5.66, 7.432, 16.33], [2.598, 10.068, 20.054]]}, "run_times": ["melt and quench of 2 cells with the learned potential PET-MAD, 64 runs (166 atoms): 1,982 to 6,646 s each on 4 vCPUs (AMD EPYC, Intel Xeon).", "r²SCAN relaxation, 126 runs (166 atoms): 110 to 870 s each on 16 vCPUs (AMD EPYC, Intel Xeon).", "HSE06 single point, 4 runs (166 atoms): 451 to 991 s each on 16 vCPUs (AMD EPYC, Intel Xeon)."]}